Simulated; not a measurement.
{"material": "amorphous SiO₂/largely crystalline HfO₂ with an oxide layer of 50% Dy and 50% Gd", "family": "dipole layers between amorphous silica and largely crystalline hafnia", "design": {"dopant": "Dy", "codopant": "Gd", "share": 50}, "added_cations_1e14_per_cm2": {"Dy": 3.63, "Gd": 3.63}, "method": "Learned potentials made this structure. NEP89 quenched the two films, and PET-MAD relaxed them, and then, with every mass set to 25 u, melted the middle of the stack at 5000 K, held it at 3200 K for 4.5 ps, cooled it to 1400 K in 9 ps and then to 100 K, and relaxed it. r²SCAN in VASP at 420 eV (PAW, Γ point, dipole correction) then relaxed it for up to 12 steps, towards 0.12 eV/Å. Atoms tagged 0 stayed where the potentials put them, and those tagged 2 moved as one body. A threshold shift is the vacuum step of a blank, which is the same stack with a layer of HfO₂, less this stack's. The learned potential is poor for open 4f shells, so it melted Y in place of Dy, and only the DFT relaxation tells the two apart. There Dy is trivalent, with its 4f electrons held in the core, so their levels are left out of the gap. The learned potential is poor for open 4f shells, so it melted Y in place of Gd, and only the DFT relaxation tells the two apart. There Gd is trivalent, with its 4f electrons held in the core, so their levels are left out of the gap. Our DFT code has no PAW file of Eu, Gd or Yb with 4f in the core, so VASP calculated these cells. The undoped ones are our DFT code's.", "check_against_measurements": "This method missed its check: for six elements, differences between mean shifts were 0.32 V off, where 0.25 was allowed and predicting no change gives 0.44. That supports a large change's direction, and not its size. The other quantities are unchecked. Measured with Dy alone, in other stacks: about −0.25 V from a 1 nm cap, of which an unknown share reached the interface (Van Elshocht et al., Journal of Vacuum Science and Technology B 27, 209, 2009). Measured with Gd alone, in other stacks: about −0.35 V from a cap of unknown dose, though +0.11 V without the gate's silicon overlayer (Caraveo-Frescas et al., Applied Physics Letters, 2012).", "limits": "There is no silicon channel, gate metal or fixed charge, and the layer was put at the interface by hand. The potentials have no explicit long-range electrostatics. PET-MAD's energies favour large dipoles more than r²SCAN's do, so it probably exaggerates differences between layers. The slab's free faces can set its gap. The melt's height is fixed by an assumed volume for each oxide, which the added thickness mostly repeats.", "note": "This is one small glass. Its step scatters from glass to glass by 0.6 to 1.2 V, depending on the layer, so only the mean of many is a prediction. A state's shares are of its weight inside VASP's PAW spheres, and another division would give other shares.", "caution": "Some of these results are doubtful; see the notes after them.", "zero_of_the_shifts": "The blank only adds HfO₂ to HfO₂, which should shift nothing, yet its vacuum step lies 0.26 ± 0.05 V from that of the stack with no layer, for an unknown cause. So the zero of these shifts is unsure by about that much, and those from the blank were mostly more negative than the measured ones.", "threshold_shift_of_all_cells_V": {"mean": -0.397, "standard_error": 0.07, "cells": 128, "mean_from_the_stack_with_no_layer": -0.133}, "r2SCAN": {"vacuum_step_hafnia_less_silica_eV": -0.18, "slab_gap_eV": 4.377, "highest_filled_state_shares": {"O": 0.89, "Si": 0.0, "Hf": 0.07, "Gd": 0.0, "Dy": 0.04}, "lowest_empty_state_shares": {"O": 0.18, "Si": 0.0, "Hf": 0.79, "Gd": 0.03, "Dy": 0.0}, "threshold_shift_V": -0.274, "largest_force_left_eV_per_angstrom": 0.081, "dopants": {"Dy": {"effective_coordination_number": 5.09, "oxygen_bond_angstrom": 2.233, "share_of_its_oxygens_on_Si": 0.59, "share_of_its_oxygens_on_Hf": 0.45}, "Gd": {"effective_coordination_number": 5.77, "oxygen_bond_angstrom": 2.324, "share_of_its_oxygens_on_Si": 0.5, "share_of_its_oxygens_on_Hf": 0.64}}, "Si_O_Si_bridges": 40, "oxygens_on_one_Si": 16, "O_O_bonds": 0}, "structure_from_the_learned_potentials": {"cell_angstrom": [10.5, 10.5, 30.0], "elements": "O O Si Si Si O O O Si O O Si O O Si O Si O Si Si O O O O O Si O Si O O O O Si O Si Si O O Si O O O O Si O O O O O O Si O O Si O O O O O O Si O Si O Si Si O O O Si Si O O O O O O O Hf O O Hf O Hf O Hf Hf O Hf O Hf Hf O O Hf O O O Hf O O O O O O Hf O O Hf O O Hf O O Hf O Hf O Hf O Hf Hf Hf O Hf O Hf O O O Hf O O O O O O O O O Hf O O Hf Gd O Dy O O Dy O O O O Gd O Gd Dy O Gd O Dy O O", "tags": "11100011100110011011101000011110000000100010011110101111001111101011100022111121112122111221121122212221122111211111211112212211121212112211111211111111111111111111", "positions_angstrom": [[4.354, 9.337, 10.798], [9.54, 0.78, 10.947], [1.199, 6.625, 11.349], [5.177, 0.056, 7.181], [10.236, 8.836, 7.567], [8.065, 0.122, 8.88], [1.961, 3.403, 18.855], [1.918, 0.231, 11.21], [5.794, 1.297, 13.072], [1.141, 4.42, 7.96], [4.697, 5.555, 6.0], [0.466, 2.572, 14.336], [7.283, 1.685, 13.505], [2.021, 5.082, 5.596], [1.091, 3.98, 6.394], [2.502, 7.634, 11.461], [4.074, 7.804, 11.089], [6.965, 6.523, 7.144], [9.134, 10.13, 9.971], [4.826, 5.394, 9.626], [1.116, 6.269, 9.755], [5.476, 10.496, 8.744], [8.274, 6.805, 9.57], [4.266, 1.364, 6.782], [8.49, 2.088, 7.151], [3.159, 6.142, 6.126], [2.283, 10.496, 5.81], [5.016, 0.22, 10.299], [1.52, 5.38, 12.298], [1.501, 2.012, 13.126], [5.694, 5.022, 10.942], [9.384, 10.019, 6.771], [2.674, 8.983, 6.324], [4.204, 9.258, 6.902], [2.622, 1.268, 6.794], [8.585, 3.684, 6.808], [8.774, 4.814, 7.988], [2.877, 6.382, 7.713], [2.293, 1.316, 9.982], [6.706, 0.15, 6.575], [2.934, 7.616, 5.442], [1.292, 8.655, 7.156], [8.664, 8.936, 14.225], [8.154, 0.487, 7.302], [1.854, 2.555, 6.216], [8.372, 9.02, 10.996], [3.29, 4.783, 9.736], [0.149, 10.258, 13.247], [3.927, 1.432, 10.257], [9.471, 7.399, 7.374], [6.191, 6.038, 12.141], [7.084, 4.106, 6.217], [7.638, 6.716, 12.016], [8.286, 7.842, 15.307], [6.034, 0.612, 11.528], [4.581, 6.998, 9.736], [10.009, 3.853, 5.961], [5.543, 4.683, 8.364], [2.427, 10.213, 14.052], [10.203, 7.241, 11.579], [8.692, 7.412, 11.014], [6.409, 5.02, 13.392], [1.576, 0.35, 12.81], [2.164, 1.002, 8.354], [5.229, 3.927, 13.901], [2.068, 5.464, 8.777], [9.618, 4.263, 16.587], [1.657, 2.71, 10.356], [5.041, 0.427, 14.163], [8.352, 6.4, 8.006], [6.032, 5.204, 6.89], [10.206, 9.215, 9.148], [9.319, 3.372, 22.913], [1.813, 10.232, 22.294], [9.785, 1.717, 20.939], [4.87, 0.901, 17.959], [0.318, 1.538, 15.619], [2.262, 5.157, 20.591], [3.256, 8.632, 22.743], [1.037, 7.137, 15.327], [7.368, 7.145, 21.912], [8.553, 1.393, 19.116], [9.897, 8.716, 24.558], [5.728, 3.638, 21.14], [1.844, 1.637, 24.219], [3.024, 1.596, 22.556], [6.128, 9.952, 18.388], [4.918, 5.743, 21.638], [5.802, 6.778, 17.238], [4.073, 3.414, 22.709], [8.63, 1.453, 22.708], [0.686, 0.046, 20.541], [1.563, 5.06, 17.115], [6.754, 4.788, 23.454], [5.845, 0.164, 21.648], [2.444, 10.443, 19.36], [9.71, 7.066, 22.672], [7.156, 7.779, 24.484], [5.881, 6.652, 23.533], [2.872, 8.142, 20.811], [9.824, 10.207, 22.418], [1.448, 3.588, 22.42], [1.924, 8.684, 24.373], [6.787, 2.086, 22.054], [4.794, 8.813, 17.338], [0.57, 6.958, 24.133], [1.667, 6.848, 22.434], [10.194, 0.116, 18.818], [5.71, 7.386, 20.565], [7.415, 10.471, 20.214], [1.836, 5.063, 24.442], [3.434, 1.854, 19.042], [1.402, 3.728, 15.022], [2.665, 1.92, 17.05], [0.917, 3.048, 17.042], [4.586, 6.693, 19.035], [8.663, 5.276, 22.674], [6.949, 7.869, 18.879], [0.715, 3.46, 20.476], [5.049, 9.358, 20.029], [0.932, 6.815, 20.453], [2.967, 5.209, 22.734], [0.456, 3.42, 24.114], [0.048, 8.598, 20.377], [8.326, 8.575, 23.079], [9.839, 1.455, 24.401], [3.136, 8.707, 18.65], [10.086, 5.128, 20.863], [7.101, 5.358, 17.354], [7.323, 10.369, 23.077], [3.147, 5.22, 18.589], [9.86, 5.246, 24.454], [9.992, 2.967, 18.741], [5.34, 8.424, 22.296], [7.377, 4.797, 20.904], [1.978, 7.032, 18.694], [3.885, 6.799, 23.794], [4.251, 0.056, 22.981], [5.87, 3.466, 15.258], [7.201, 2.781, 19.319], [10.286, 6.191, 16.637], [1.967, 1.813, 20.788], [4.602, 1.573, 20.834], [0.631, 10.305, 24.007], [9.08, 8.68, 18.683], [2.249, 9.35, 16.864], [8.583, 0.142, 12.792], [6.765, 7.819, 15.816], [7.867, 0.077, 17.692], [2.554, 5.62, 15.133], [8.79, 6.282, 15.099], [9.391, 8.208, 16.561], [3.86, 4.733, 13.672], [4.094, 5.777, 16.729], [0.642, 9.367, 15.31], [9.841, 6.521, 18.611], [3.74, 0.261, 15.9], [2.717, 3.637, 11.929], [9.563, 3.097, 13.834], [8.019, 4.125, 15.016], [4.443, 3.767, 19.415], [8.36, 4.662, 18.96], [4.928, 2.713, 12.795], [5.023, 7.17, 12.278]]}, "structure_after_r2SCAN": {"cell_angstrom": [10.5, 10.5, 30.0], "elements": "O O Si Si Si O O O Si O O Si O O Si O Si O Si Si O O O O O Si O Si O O O O Si O Si Si O O Si O O O O Si O O O O O O Si O O Si O O O O O O Si O Si O Si Si O O O Si Si O O O O O O O Hf O O Hf O Hf O Hf Hf O Hf O Hf Hf O O Hf O O O Hf O O O O O O Hf O O Hf O O Hf O O Hf O Hf O Hf O Hf Hf Hf O Hf O Hf O O O Hf O O O O O O O O O Hf O O Hf Gd O Dy O O Dy O O O O Gd O Gd Dy O Gd O Dy O O", "tags": "11100011100110011011101000011110000000100010011110101111001111101011100022111121112122111221121122212221122111211111211112212211121212112211111211111111111111111111", "positions_angstrom": [[4.371, 9.368, 10.802], [9.532, 0.866, 10.866], [1.156, 6.663, 11.325], [5.177, 0.056, 7.181], [10.236, 8.836, 7.567], [8.065, 0.122, 8.88], [1.753, 3.504, 18.591], [1.861, 0.144, 11.077], [5.665, 1.409, 12.983], [1.141, 4.42, 7.96], [4.697, 5.555, 6.0], [0.427, 2.416, 14.124], [7.108, 1.908, 13.486], [2.021, 5.082, 5.596], [1.091, 3.98, 6.394], [2.455, 7.68, 11.404], [4.034, 7.84, 11.055], [6.965, 6.523, 7.144], [9.144, 10.15, 9.963], [4.806, 5.407, 9.61], [1.098, 6.261, 9.743], [5.476, 10.496, 8.744], [8.248, 6.838, 9.561], [4.266, 1.364, 6.782], [8.49, 2.088, 7.151], [3.159, 6.142, 6.126], [2.283, 10.496, 5.81], [5.005, 0.255, 10.283], [1.472, 5.436, 12.304], [1.612, 1.876, 13.059], [5.714, 5.068, 10.895], [9.384, 10.019, 6.771], [2.674, 8.983, 6.324], [4.204, 9.258, 6.902], [2.622, 1.268, 6.794], [8.585, 3.684, 6.808], [8.774, 4.814, 7.988], [2.877, 6.382, 7.713], [2.26, 1.31, 9.961], [6.706, 0.15, 6.575], [2.934, 7.616, 5.442], [1.292, 8.655, 7.156], [8.458, 9.036, 13.998], [8.154, 0.487, 7.302], [1.854, 2.555, 6.216], [8.366, 9.08, 10.983], [3.276, 4.773, 9.732], [0.068, 10.296, 13.113], [3.888, 1.441, 10.255], [9.471, 7.399, 7.374], [6.147, 6.087, 12.105], [7.084, 4.106, 6.217], [7.583, 6.777, 11.995], [8.034, 7.856, 14.991], [6.037, 0.726, 11.472], [4.528, 7.012, 9.708], [10.009, 3.853, 5.961], [5.543, 4.683, 8.364], [2.351, 9.981, 13.88], [10.164, 7.268, 11.552], [8.652, 7.472, 11.006], [6.307, 5.04, 13.328], [1.554, 0.221, 12.681], [2.164, 1.002, 8.354], [5.088, 4.005, 13.853], [2.068, 5.464, 8.777], [9.41, 4.235, 16.265], [1.605, 2.694, 10.34], [4.891, 0.48, 13.989], [8.352, 6.4, 8.006], [6.032, 5.204, 6.89], [10.206, 9.215, 9.148], [9.029, 3.461, 22.622], [1.523, 10.322, 22.003], [9.524, 1.793, 20.648], [4.647, 0.999, 17.767], [0.216, 1.486, 15.462], [1.983, 5.243, 20.311], [2.965, 8.722, 22.451], [0.749, 7.153, 15.111], [7.082, 7.229, 21.624], [8.346, 1.447, 18.82], [9.607, 8.806, 24.266], [5.389, 3.756, 20.97], [1.554, 1.727, 23.928], [2.734, 1.686, 22.265], [5.91, 10.056, 18.156], [4.637, 5.84, 21.384], [5.549, 6.901, 16.959], [3.783, 3.504, 22.417], [8.34, 1.543, 22.417], [0.45, 0.126, 20.242], [1.308, 5.104, 16.831], [6.464, 4.878, 23.162], [5.559, 0.26, 21.381], [2.226, 10.529, 19.129], [9.42, 7.156, 22.38], [6.866, 7.869, 24.193], [5.591, 6.742, 23.241], [2.653, 8.218, 20.545], [9.534, 10.297, 22.126], [1.158, 3.678, 22.128], [1.634, 8.774, 24.081], [6.51, 2.176, 21.748], [4.577, 8.925, 17.083], [0.28, 7.048, 23.841], [1.377, 6.937, 22.143], [9.978, 0.164, 18.513], [5.429, 7.483, 20.294], [7.144, 10.592, 19.929], [1.546, 5.153, 24.151], [3.209, 1.955, 18.801], [1.187, 3.724, 14.73], [2.471, 2.0, 16.826], [0.714, 3.102, 16.823], [4.327, 6.806, 18.762], [8.373, 5.365, 22.382], [6.659, 8.008, 18.626], [0.468, 3.545, 20.191], [4.791, 9.461, 19.769], [0.648, 6.859, 20.148], [2.677, 5.298, 22.442], [0.165, 3.51, 23.822], [-0.152, 8.672, 20.11], [8.036, 8.665, 22.788], [9.549, 1.545, 24.11], [2.922, 8.774, 18.448], [9.804, 5.189, 20.601], [6.923, 5.604, 17.206], [7.033, 10.459, 22.786], [2.912, 5.321, 18.311], [9.57, 5.336, 24.162], [9.814, 3.024, 18.462], [5.05, 8.513, 22.004], [7.073, 4.826, 20.626], [1.764, 7.087, 18.44], [3.595, 6.889, 23.503], [3.961, 0.146, 22.689], [5.718, 3.509, 15.199], [7.039, 2.836, 18.802], [9.984, 6.198, 16.361], [1.696, 1.914, 20.503], [4.319, 1.679, 20.6], [0.341, 10.395, 23.716], [8.822, 8.712, 18.424], [2.016, 9.377, 16.708], [8.555, 0.43, 12.736], [6.491, 7.828, 15.453], [7.635, 0.135, 17.402], [2.28, 5.677, 14.891], [8.553, 6.288, 14.794], [9.094, 8.18, 16.3], [3.755, 4.83, 13.583], [3.852, 5.851, 16.48], [0.405, 9.375, 15.179], [9.674, 6.555, 18.362], [3.563, 0.262, 15.743], [2.631, 3.638, 11.917], [9.51, 2.688, 13.458], [7.911, 3.91, 14.67], [4.194, 3.881, 19.217], [8.101, 4.703, 18.727], [4.78, 2.808, 12.709], [4.965, 7.195, 12.243]]}, "notes_on_the_results": {"known_limit": "Where our DFT code holds a lanthanide's 4f shell in the core, it uses pslibrary's PAW files with an added f projector. That projector was set by agreement with VASP, so a repeat in VASP isn't wholly independent. "}, "run_times": ["melt and quench of 2 cells with the learned potential PET-MAD, 64 runs (164 atoms): 2,118 to 5,476 s each on 4 vCPUs (AMD EPYC, Intel Xeon).", "r²SCAN relaxation in VASP, 128 runs (164 atoms): 1,031 to 5,583 s each on 16 vCPUs (AMD EPYC, Intel Xeon).", "HSE06 single point in VASP, 4 runs (164 atoms): 1,487 to 2,239 s each on 16 vCPUs (AMD EPYC)."]}